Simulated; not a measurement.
{"formula": "NiCo2F6", "space_group": "P4_2/mnm", "property": "relaxed structure and formation energy", "method": {"name": "r²SCAN+U (U = 2.4 eV on Ni and 2.3 eV on Co)", "program": "dft", "known_error": "On oxides and halides with a U in our tests, it missed measured formation enthalpies by 0.03 eV per atom and volumes by 1% on average. Its competing phases and elements may have used one too. Put on one zero, their energies agreed within 0.13 meV per atom in nine of ten, but about one magnetic run in fifty ended in another state."}, "notes": ["A learned potential took the relaxation's first steps, and DFT finished it. No distortion of lower symmetry was looked for, except any that an order of spins or orbitals brings, so the crystal may be unstable against one.", "The hull is built from a list of measured and predicted phases of these elements, in the same method. Most of those were relaxed by a learned potential and then loosely by DFT, which in a few left the potential's cell as it was.", "The energies of the metals with a U, and of O₂, F₂ and Cl₂, each have a shift that is fitted to measured formation enthalpies.", "In our tests on fluorides of Cr and Co, the method favoured the metal's higher valence by about 0.2 eV per metal atom, which bears on the energy above the hull.", "A label such as F1 counts that element's sites, in the structure's order.", "The formation energy is relative to Ni's fitted energy, Co's fitted energy and F₂'s fitted energy.", "Our list of phases has no other structure of this formula, so none was compared.", "In our tests on five chlorides and bromides, the gap in r²SCAN with a U was up to 1.5 eV too narrow. We have tested no fluoride, whose gap may be several eV too narrow.", "r²SCAN+U can choose the wrong magnetic order, or give one to a crystal that really has none."], "caution": "Some of these results are doubtful; see the notes after them.", "values": {"formation_energy_eV_per_atom": -2.345, "energy_above_hull_meV_per_atom": 0, "band_gap_eV": 3.92, "gap_is_direct": false, "least_direct_gap_eV": 3.96, "density_g_per_cm3": 4.66, "volume_Å3_per_atom": 11.5, "magnetic_order": "antiferromagnetic", "kind_of_order_is_decided_in_this_method": true, "net_moment_μB_per_formula_unit": 0.0, "dimensions_of_bonding": 3, "is_polar": false, "nearest_neighbours_Å": {"Ni–F": 2.0, "Co–F": 2.02}, "neighbours": {"Ni": "6 F (2 at 2.00 and 4 at 2.02 Å) [NiF₆ octahedron, angles 80 to 100°]", "Co": "6 F (2 at 2.02, 2 at 2.05 and 2 at 2.06 Å) [CoF₆ octahedron, angles 78 to 101°]", "F1": "1 Ni at 2.00 Å and 2 Co at 2.05 Å", "F2": "1 Ni at 2.02 Å and 2 Co at 2.02 and 2.06 Å"}, "shortest_distances_of_other_pairs_Å": {"Co–Co": 3.14, "Ni–Co": 3.15}, "lowest_mixture_of_other_formulas": [{"formula": "CoF2", "space_group": "P4_2/mnm", "share_of_atoms": 0.667, "formation_energy_eV_per_atom": -2.363, "structure_is_from": "the Materials Project"}, {"formula": "NiF2", "space_group": "P4_2/mnm", "share_of_atoms": 0.333, "formation_energy_eV_per_atom": -2.309, "structure_is_from": "the Materials Project"}], "energy_above_that_mixture_meV_per_atom": 0}, "structure": {"cell": {"a": 4.683, "c": 9.443}, "sites": [["Ni", "2a", 0, 0, 0], ["Co", "4e", 0, 0, 0.3336], ["F", "4f", 0.3018, 0.3018, 0], ["F", "8j", 0.3048, 0.3048, 0.3359]], "relaxed_in": "r²SCAN+U (U = 2.4 eV on Ni and 2.3 eV on Co)", "before_relaxation": {"source": "a calculated one from the Alexandria database", "space_group": "P4_2/mnm", "cell": {"a": 4.733, "c": 9.543}, "sites": [["Ni", "2a", 0, 0, 0], ["Co", "4e", 0, 0, 0.3335], ["F", "4f", 0.3026, 0.3026, 0], ["F", "8j", 0.3049, 0.3049, 0.3356]]}}, "notes_on_the_results": {"notes": ["Through its 6 F, Ni shares edges with 2 Co, and corners with 8 Co. Through its 6 F, Co shares edges with 1 Ni and 1 Co, and corners with 4 Ni and 4 Co (Co–F–Co 128°).", "The relaxed crystal is itself among the listed phases, one from Alexandria.", "Occupations of the d shells' natural orbitals, out of 1 for each spin, with U = 2.3 eV on Co and 2.4 eV on Ni: Ni, majority 1.00 × 5 and minority 1.00 × 3, 0.10 × 2; Co, majority 1.00 × 5 and minority 1.00 × 2, 0.09, 0.08, 0.03.", "The electrons with a U may settle in several states, and this is the lowest that a search found in this cell.", "The band gap is indirect, from Z to M. The least direct gap lies at a point near k = (0.15, 0.15, 0.49). Here k is in the reciprocal axes of the conventional cell."]}, "run_times": {"relaxation_and_ground_state": ["The learned potential PET-OMat, first guess at the structure, which DFT may not use (18 atoms): 13 s on 4 vCPUs (AMD EPYC).", "r²SCAN+U single point, 26 runs: from 11 s (18 atoms, 75 k-points, light settings) to 53 s (18 atoms, 75 k-points, spin-polarised, light settings) on 4 vCPUs, summing to 9.2 min.", "r²SCAN+U single point, 5 runs (spin-polarised): from 14 s to 17 s (both of those: 36 atoms, 32 k-points, light settings) on 16 vCPUs (AMD EPYC), summing to 77 s.", "r²SCAN+U search for the lowest filling of the orbitals, 2 runs (18 atoms, 18 k-points, spin-polarised, light settings): 12 s to 2.1 min each on 4 vCPUs (AMD EPYC).", "r²SCAN+U relaxation, 2 runs (18 atoms, spin-polarised, 5 steps): 9 s (75 k-points) and 26 s (192 k-points) on 16 vCPUs (AMD EPYC).", "r²SCAN+U single point with band energies, 2 runs (18 atoms, 192 k-points, spin-polarised): 17 s (bands at 53 k-points) and 29 s (bands at 87 k-points) on 16 vCPUs (AMD EPYC).", "Together these used 89 vCPU-minutes."]}}